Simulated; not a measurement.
{"formula": "CeZn2", "space_group": "Imma", "property": "magnetic moments under pressure", "method": {"name": "r²SCAN, from cells of slightly less and more volume with the shape and atoms relaxed, at 0 K", "program": "dft", "known_error": "In our tests of r²SCAN on three strongly magnetic metals, the net moment's fall with pressure was within 12% of the measured one in two of them, but three times too small in YFe₂, and in 29 crystals whose d ln m/d ln V was 1 or more, another meta-GGA found no magnetic order in half, and typically differed by a factor of two in the rest."}, "notes": ["The remaining notes are on the crystal's structure and ground state.", "r²SCAN leaves the 4f electron of trivalent Ce at the Fermi level, which can make an insulator a metal. A partly filled 4f shell has several states in r²SCAN, and a calculation can end in one that is up to 0.1 eV per atom above the lowest.", "r²SCAN can give a metal moments that are too large, or that the real one lacks, and can choose the wrong order."], "caution": "Some of these results are doubtful; see the notes after them.", "structure": {"cell": {"a": 4.617, "b": 7.463, "c": 7.379}, "sites": [["Ce", "4e", 0, 0.25, 0.0453], ["Zn", "8h", 0, 0.0633, 0.6638]], "relaxed_in": "r²SCAN", "starting_structure": "a measured one from the Crystallography Open Database"}, "values": {"log_moment_slope_with_log_volume": 0.64, "hydrostatic_bulk_modulus_GPa": 49.0}, "ground_state": {"method": "r²SCAN", "program": "dft", "energy_above_hull_meV_per_atom": 0, "magnetic_order": "antiferromagnetic", "kind_of_order_is_decided_in_this_method": false}, "notes_on_the_results": {"notes": ["With 2% less and more volume (steps of 0.02 in ln V), and the shape and atoms relaxed, in the same magnetic order, the pressure changes by +0.99 and −0.97 GPa, which is a bulk modulus of 49.0 GPa. Each 1% of volume changes a by 0.22%, b by 0.05% and c by 0.73%.", "The integral of the spin density's size, which is 0.41 μB per atom, changes by −1.46% when squeezed and by +1.12% when stretched, so d ln m/d ln V is 0.64.", "Its elastic constants didn't settle whether the structure is mechanically stable, and these results are for it with its symmetry kept.", "The remaining notes are on the crystal's structure and ground state.", "The magnetic order is undecided, since the lowest states are too close to rank with confidence.", "In its magnetic order, a distortion strains the crystal by up to 0.3%, which is averaged out in the structure that is given."]}, "run_times": {"this_property": ["r²SCAN relaxation in a fixed cell, 2 runs (12 atoms, 384 k-points, spin-polarised): 3.6 min (3 steps) and 4.2 min (1 step) on 16 vCPUs (AMD EPYC).", "r²SCAN relaxation in a fixed cell, 7 runs (12 atoms, 384 k-points, spin-polarised): from 6.3 min (1 step) to 8.9 min (4 steps) on 32 vCPUs (AMD EPYC), summing to 56 min.", "r²SCAN relaxation in a fixed cell, with its SCF unconverged, 7 runs (12 atoms, 384 k-points, spin-polarised): 2.4 to 3.9 min each on 16 vCPUs (AMD EPYC), summing to 20 min.", "Together these used 38 vCPU-hours."]}}